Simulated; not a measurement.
{"formula": "Sc6Ni5Ag", "space_group": "Cmmm", "property": "orbital make-up of the electronic states", "method": {"name": "r²SCAN, with Löwdin's projections of the states", "program": "our DFT code", "known_error": "In our tests on 61 crystals, our DFT code and VASP agreed within 0.05 eV on a centre and 1 point on a share nine times in ten, but another choice of orbitals often changes a share by 10 to 60% of itself, and typically moves a centre by 0.1 eV, or by 0.3 for an early metal's d and 0.7 for a metal's p."}, "notes": ["Our DFT code projects the states on free atoms' orbitals, made orthogonal by Löwdin's method, and our own script averages over energy, so counts and shares are approximate.", "A shell's centre is the mean energy of the middle 80% of its filled states, over all its element's atoms, and its marks are the means around their 10% and 90% points. Its count includes its share of the bonds, so a formally empty shell has one too.", "Energies are from the Fermi level, and states are counted down to −12 eV, or −17 for Sc 3d. A shell may have gaps between its marks, so its centre is a mean and needn't be a level. Weight in a distant band can pull a mark far out, and the centre too.", "Densities of states are of both spins, and are converged to about 5%, except beside narrow peaks and in dips. Those at the Fermi level are averaged over about 0.1 eV, so beside a steep edge they take in its tail.", "The rest of the states lies in shells that aren't named, such as most elements' outer s, or in no orbital, as between the atoms. Most metals' empty p shells aren't projected on, so their neighbours' counts and shares take in part of that weight.", "The d shell of Sc is wide enough to take in part of the neighbours' states, so its weight in the filled states and at the Fermi level can be too high."], "structure": {"cell": {"a": 4.517, "b": 13.529, "c": 6.404}, "sites": [["Sc", "4k", 0, 0, 0.2379], ["Sc", "8n", 0, 0.3281, 0.2444], ["Ni", "2b", 0.5, 0, 0], ["Ni", "4i", 0, 0.1639, 0], ["Ni", "4j", 0, 0.1679, 0.5], ["Ag", "2c", 0.5, 0, 0.5]], "relaxed_in": "r²SCAN", "starting_structure": "a calculated one from the Alexandria database"}, "values": {"filled_shells": {"Sc 3d": {"electrons_per_atom": 1.9, "centre_eV": -2.1, "lower_mark_eV": -4.0, "upper_mark_eV": -0.4}, "Ni 3d": {"electrons_per_atom": 8.9, "centre_eV": -2.05, "lower_mark_eV": -2.8, "upper_mark_eV": -1.2}, "Ag 4d": {"electrons_per_atom": 9.7, "centre_eV": -5.86, "lower_mark_eV": -6.0, "upper_mark_eV": -5.3}}, "states_at_the_fermi_level_per_eV_per_atom": 0.68, "mean_states_per_eV_per_atom_in_ranges_from_the_fermi_level": {"−1.5 to 0 eV": 0.64, "−0.3 to 0 eV": 0.66, "0 to 0.3 eV": 0.73, "0 to 1.5 eV": 0.96}, "shares_at_the_fermi_level_percent": {"Sc 3d": 44, "Ni 3d": 28, "Ag 4d": 1, "the rest": 26}, "states_at_the_fermi_level_per_eV_per_atom_of_its_element": {"Sc 3d": 0.6, "Ni 3d": 0.46, "Ag 4d": 0.075}}, "ground_state": {"method": "r²SCAN", "program": "our DFT code", "energy_above_hull_meV_per_atom": 25, "magnetic_order": "none"}, "notes_on_the_results": {"notes": ["Within 1.5 eV of the Fermi level the density of states, per eV and atom and averaged over about 0.1 eV, is highest (2.19) at +1.15 eV. It stays above half of that from +0.88 to +1.28 eV. Within 1.5 eV of the Fermi level it is lowest (0.25) at +1.40 eV."]}, "run_times": {"this_property": ["Our DFT code, r²SCAN single point with density of states (12 atoms, 384 k-points, 2,250-point k-mesh for the density of states): 93 s on 16 vCPUs (Intel Xeon)."]}}